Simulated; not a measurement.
{"formula": "NdSe2", "space_group": "P4/nmm", "property": "electric field gradients and quadrupole couplings", "method": {"name": "r²SCAN", "program": "our DFT code", "known_error": "In our tests on 74 crystals, 83 quadrupole couplings of various elements lay typically 10% from the measured ones, and within 25% four times in five, though small ones can be far off."}, "notes": ["The gradients are for atoms at rest. Vzz is the tensor's principal value of largest size. A site's number counts its element's sites in the structure's order.", "In our tests on five metals of lanthanides with 4f in the core, each relaxed in both codes, our DFT code's and VASP's gradients at atoms other than the lanthanide and Pt differed by up to a quarter, and small ones and their asymmetries by more.", "The remaining notes are on the crystal's structure and ground state.", "A real form can lie above another if it is made at high pressure or temperature. DFT can also misrank two forms, as r²SCAN puts rutile above anatase, and hcp Co above bcc.", "Nd is calculated as trivalent, with its 4f electrons held in the core, so their moment and levels are left out. Its PAW file is pslibrary's, regenerated with an added f projector that was set by agreement with VASP."], "caution": "The crystal's structure or ground state is in some doubt; see the notes after the results.", "structure": {"origin_choice": 2, "cell": {"a": 4.164, "c": 8.564}, "sites": [["Nd", "2c", 0.25, 0.25, 0.2735], ["Se", "2a", 0.75, 0.25, 0], ["Se", "2c", 0.25, 0.25, 0.6321]], "relaxed_in": "r²SCAN", "starting_structure": "a calculated one from the Materials Project"}, "values": {"sites": {"Nd": {"Vzz_1e21_V_per_m2": null}, "Se1": {"Vzz_1e21_V_per_m2": -23.0, "asymmetry": 0.0, "Vzz_axis": "along c"}, "Se2": {"Vzz_1e21_V_per_m2": -7.03, "asymmetry": 0.0, "Vzz_axis": "along c (towards a neighbouring Nd)"}}}, "ground_state": {"method": "r²SCAN", "program": "our DFT code", "energy_above_hull_meV_per_atom": 30, "magnetic_order_without_4f_moments": "none"}, "notes_on_the_results": {"notes": ["In 10²¹ V/m², Vzz comes out as −1.85 (asymmetry 0.00) at Nd. That isn't given as a value, since the 4f electrons are frozen as a round shell, which leaves out their own gradient.", "By Löwdin's projections, Se1's p orbital along the axis of Vzz holds 1.60 electrons, and the two across it 1.36 each on average; Se2's p orbital along the axis of Vzz holds 1.63 electrons, and the two across it 1.56 each on average. These counts move charge from anions to cations, so they compare only between sites with like neighbours, and to about 0.03 electron. In our tests such counts followed large changes of a gradient, but not always those of about 10%.", "The remaining notes are on the crystal's structure and ground state.", "Another structure of this formula, one from the Materials Project in space group P2_1/c, lies 29 meV per atom below the crystal."]}, "run_times": {"this_property": ["Our DFT code, r²SCAN single point with electric field gradients (6 atoms, 2,700 k-points): 9 s on 16 vCPUs (AMD EPYC).", "Our DFT code, r²SCAN single point with electric field gradients (6 atoms, 1,210 k-points): 14 s on 4 vCPUs (AMD EPYC).", "Our DFT code, r²SCAN single point (6 atoms, 576 k-points): 13 s on 4 vCPUs (AMD EPYC).", "Together these used 4.2 vCPU-minutes."]}}